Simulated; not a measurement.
{"formula": "Ba5SrIn3", "space_group": "P6_3/mcm", "property": "magnetic ground state among collinear orders", "method": {"name": "r²SCAN", "program": "dft", "known_error": "On metals with no moment on V to Ni or in an f shell in our tests, it told rightly whether a magnet has a net moment or is an antiferromagnet in 4 of 7, gave moments to 7 of 18 that have no magnetic order, and made weak magnets' moments several times too large. Its competing phases and elements may have used any of our builds. Put on one zero, their energies agreed within 0.13 meV per atom in nine of ten, but about one magnetic run in fifty ended in another state."}, "structure": {"cell": {"a": 10.371, "c": 8.199}, "sites": [["Ba", "4d", "1/3", "2/3", 0], ["Ba", "6g", 0.3317, 0, 0.25], ["Sr", "2b", 0, 0, 0], ["In", "6g", 0.6697, 0, 0.25]], "relaxed_in": "r²SCAN", "starting_structure": "a calculated one from the Alexandria database"}, "values": {"magnetic_order": "none", "kind_of_order_is_decided_in_this_method": true, "net_moment_μB_per_formula_unit": 0.0}, "ground_state": {"method": "r²SCAN", "program": "dft", "energy_above_hull_meV_per_atom": 39}, "notes_on_the_results": {"notes": ["No lower state came from starting with parallel or opposed spins. The first, coarse run had moments, which died in the relaxation."]}}